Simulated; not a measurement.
{"formula": "Hf2P", "space_group": "Pnnm", "property": "orbital make-up of the electronic states", "method": {"name": "r²SCAN, with Löwdin's projections of the states", "program": "our DFT code", "known_error": "In our tests on 61 crystals, our DFT code and VASP agreed within 0.05 eV on a centre and 1 point on a share nine times in ten, but another choice of orbitals often changes a share by 10 to 60% of itself, and typically moves a centre by 0.1 eV, or by 0.3 for an early metal's d and 0.7 for a metal's p."}, "notes": ["Our DFT code projects the states on free atoms' orbitals, made orthogonal by Löwdin's method, and our own script averages over energy, so counts and shares are approximate.", "A shell's centre is the mean energy of the middle 80% of its filled states, over all its element's atoms, and its marks are the means around their 10% and 90% points. Its count includes its share of the bonds, so a formally empty shell has one too.", "Energies are from the Fermi level, and states are counted down to −17 eV. A shell may have gaps between its marks, so its centre is a mean and needn't be a level. Weight in a distant band can pull a mark far out, and the centre too.", "Densities of states are of both spins, and are converged to about 5%, except beside narrow peaks and in dips. Those at the Fermi level are averaged over about 0.1 eV, so beside a steep edge they take in its tail.", "The rest of the states lies in shells that aren't named, such as most elements' outer s, or in no orbital, as between the atoms. Most metals' empty p shells aren't projected on, so their neighbours' counts and shares take in part of that weight.", "These states are calculated without spin–orbit coupling, which would split Hf 5d."], "values": {"filled_shells": {"Hf 5d": {"electrons_per_atom": 3.1, "centre_eV": -2.3, "lower_mark_eV": -7.0, "upper_mark_eV": -0.4}, "P 3p": {"electrons_per_atom": 3.7, "centre_eV": -4.33, "lower_mark_eV": -6.1, "upper_mark_eV": -2.4}}, "states_at_the_fermi_level_per_eV_per_atom": 0.51, "mean_states_per_eV_per_atom_in_ranges_from_the_fermi_level": {"−1.5 to 0 eV": 0.75, "−0.3 to 0 eV": 0.54, "0 to 0.3 eV": 0.53, "0 to 1.5 eV": 0.48}, "shares_at_the_fermi_level_percent": {"Hf 5d": 89, "P 3p": 4, "the rest": 7}, "states_at_the_fermi_level_per_eV_per_atom_of_its_element": {"Hf 5d": 0.68, "P 3p": 0.067}}, "structure": {"cell": {"a": 12.23, "b": 15.022, "c": 3.594}, "sites": [["Hf", "4g", 0.0253, 0.1064, 0], ["Hf", "4g", 0.089, 0.5763, 0], ["Hf", "4g", 0.3134, 0.7094, 0], ["Hf", "4g", 0.3404, 0.4781, 0], ["Hf", "4g", 0.3842, 0.9156, 0], ["Hf", "4g", 0.4018, 0.2461, 0], ["P", "4g", 0.0559, 0.2883, 0], ["P", "4g", 0.1883, 0.8503, 0], ["P", "4g", 0.2546, 0.0914, 0]], "relaxed_in": "r²SCAN", "starting_structure": "a calculated one from the Materials Project"}, "ground_state": {"method": "r²SCAN", "program": "our DFT code", "energy_above_hull_meV_per_atom": 0, "magnetic_order": "none"}, "notes_on_the_results": {"notes": ["Within 1.5 eV of the Fermi level the density of states, per eV and atom and averaged over about 0.1 eV, is highest (1.02) at −1.45 eV. It stays above half of that from −1.73 to −0.03 eV, which reaches beyond those 1.5 eV. Within 1.5 eV of the Fermi level it is lowest (0.35) at +1.00 eV."]}, "run_times": {"this_property": ["Our DFT code, r²SCAN single point with density of states (36 atoms, 90 k-points, 540-point k-mesh for the density of states): 10 min on 16 vCPUs (AMD EPYC)."]}}